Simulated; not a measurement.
{"formula": "La2YMg", "space_group": "P4/mmm", "property": "magnetic ground state among collinear orders", "method": {"name": "r²SCAN", "program": "dft", "known_error": "On metals with no moment on V to Ni or in an f shell in our tests, it told rightly whether a magnet has a net moment or is an antiferromagnet in 4 of 7, gave moments to 7 of 18 that have no magnetic order, and made weak magnets' moments several times too large. Its competing phases and elements may have used any of our builds. Put on one zero, their energies agreed within 0.13 meV per atom in nine of ten, but about one magnetic run in fifty ended in another state."}, "notes": ["The moments are spins alone, and a site's is that within a sphere whose radius is about 0.4 of its atom's shortest bond.", "r²SCAN can give a metal moments that are too large, or that the real one lacks, and can choose the wrong order."], "caution": "Some of these results are doubtful; see the notes after them.", "values": {"magnetic_order": "antiferromagnetic", "kind_of_order_is_decided_in_this_method": true, "net_moment_μB_per_formula_unit": 0.0, "site_moments_μB": {"La": [0.28, -0.28, 0.21, -0.21], "Y": [0.06, -0.06], "Mg": [0.08, -0.08, 0.0]}, "list_of_orders": [{"order": "parallel spins (0.1 μB on La and 0.4 μB on Y)", "energy_meV_per_magnetic_atom": 0}, {"order": "another order (0.2 μB on only half of the La and 0.3 μB on Y)", "energy_meV_per_magnetic_atom": 9.8}, {"order": "another order (0.1 μB on La and 0.3 μB on Y)", "energy_meV_per_magnetic_atom": 17.3}]}, "structure": {"cell": {"a": 3.902, "c": 8.958}, "sites": [["La", "2g", 0, 0, 0.2702], ["Y", "1c", 0.5, 0.5, 0], ["Mg", "1d", 0.5, 0.5, 0.5]], "relaxed_in": "r²SCAN", "starting_structure": "a calculated one from the Alexandria database"}, "ground_state": {"method": "r²SCAN", "program": "dft", "energy_above_hull_meV_per_atom": 35}, "notes_on_the_results": {"notes": ["By their coarse meshes of k-points, the list's energies can be several meV off.", "Another structure of this formula, one from Alexandria in space group I4/mmm, lies 19 meV per atom below the crystal.", "Spins are parallel out to 3.90 Å, and opposed in half of the La–La pairs at 4.12 Å and in all at 4.84 Å.", "This is the lowest state found from eight collinear starts. The list's distances and energies, per La, are from rougher runs with fewer k-points, on the structure relaxed from parallel spins. With the two compared states relaxed and with the full k-points, this state lies 19.8 meV per La below parallel spins. The list leaves out further states, from +17.7 up.", "In its magnetic order, a distortion shifts atoms by up to 0.02 Å, which is averaged out in the structure that is given."]}}